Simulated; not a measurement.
{"formula": "Li2TaNbO6", "space_group": "R3", "property": "point defect", "of": {"defect": "Nb on Ta's site"}, "method": {"name": "HSE06 supercell at one k-point, with the atoms relaxed from where r²SCAN left them after a search in PBEsol, and corrected for its size, with r²SCAN's changes of energy in a larger supercell of 190 atoms", "program": "VASP 6.6.1, with our DFT code for the band gap and the permittivities, and pydefect 0.10.1 for the correction", "known_error": "This sort of defect wasn't checked systematically, but donors' levels deeper than 0.1 eV were 0.3 eV from measured ones on average, and anion vacancies' 0.5 eV; those tests had no larger supercell and no relaxation in the hybrid."}, "notes": ["Charges from +4 to −2 were calculated, in a supercell of 80 atoms whose images lie 10.3 Å apart. There, at one mean-value k-point, away from Γ, VASP relaxed 39 defect structures with PBEsol, and then, with r²SCAN, the best at each charge that the defect held. A relaxation stops, often at its first step in the second functional, once it is predicted to gain under 4 meV more in the first or 8 meV in the second, and that gain is counted. One that runs out of steps may have up to 50 meV left. The size correction (after Kumagai and Oba) uses a static permittivity of 29 to 41 by axis.", "Where Nb has a partly filled d or f shell, its levels are less sure, since its starting structures and spins are r²SCAN's, and a hybrid too can misplace such a shell.", "An electron that might trap itself beside it wasn't sought. This Nb has no valence electron left to give once the defect's charge is 0, so at +2 the further holes are on the host's atoms, some of which may have formed a new bond. Only the nearest neighbours are listed, so longer bonds may be left out.", "The remaining notes are on the crystal's structure and ground state.", "In a wide-gap oxide of Ti, V, Nb, Ta, Mo or W, the gap in r²SCAN is typically 0 to 15% below the measured edge of absorption, by our tests."], "caution": "Some of these results are doubtful; see the notes after them.", "values": {"host_band_gap_eV": 5.15, "stable_charges": [4, 3, 2, 0, -1], "further_charges_may_be_stable": true, "transition_levels": [{"charges": "+4/+3", "above_valence_band_eV": 1.0, "below_conduction_band_eV": 4.15}, {"charges": "+3/+2", "above_valence_band_eV": 1.0, "below_conduction_band_eV": 4.15}, {"charges": "+2/0", "above_valence_band_eV": 1.0, "below_conduction_band_eV": 4.15}, {"charges": "0/-1", "above_valence_band_eV": 4.63, "below_conduction_band_eV": 0.52}]}, "structure": {"cell": {"a": 5.136, "c": 13.84}, "sites": [["Li", "3a", 0, 0, 0], ["Li", "3a", 0, 0, 0.4965], ["Ta", "3a", 0, 0, 0.7152], ["Nb", "3a", 0, 0, 0.2159], ["O", "9b", 0.0456, 0.3437, 0.7814], ["O", "9b", 0.0466, 0.7029, 0.2817]], "relaxed_in": "r²SCAN", "starting_structure": "an ordered model of a disordered alloy, made by putting other elements into a structure from the Materials Project or the Crystallography Open Database and relaxing it with the learned potential PET-OMat"}, "ground_state": {"method": "r²SCAN", "program": "our DFT code", "energy_above_hull_meV_per_atom": 2, "magnetic_order": "none"}, "notes_on_the_results": {"notes": ["VASP then relaxed the perfect cell and seven of the defect's structures in HSE06, on the same lattice. The perfect cell's atoms moved by up to 0.02 Å, which gained 0.12 eV, and the defect's structures were given the same moves beforehand. The valence-band top is the perfect cell's highest level, moved by r²SCAN's step from its k-point to the true top. The gap of 5.15 eV is HSE06's by our DFT code on r²SCAN's structure, plus the 0.05 eV by which relaxing widened it at the cell's k-point. These values leave out spin–orbit coupling, which narrows the ground state's gap by 0.07 eV.", "A charge of −2 isn't counted, since its last carriers may belong to the host, and stay near the defect only in so small a cell. But it may be a real state of the defect.", "With r²SCAN, VASP also relaxed the states that are stable or nearly so in a larger supercell, of 190 atoms whose images lie 13.7 Å apart, and corrected them likewise. That changed their energies by +0.03 eV at +4, +0.04 eV at +3, +0.02 eV at +2, 0.00 eV at +1, 0.00 eV at 0, +0.07 eV at −1 and −0.02 eV at −2. HSE06 wasn't run in that cell, and its energies at those charges are given the same changes.", "As the Fermi level rises through the gap, the defect's charge seems to go from +4 to +3, then +2, then 0, then −1, then −2. (+4/+3) lies 1.00 eV above the valence-band top and 4.15 eV below the conduction-band bottom. (+3/+2) lies 1.00 eV above the valence-band top and 4.15 eV below the conduction-band bottom. (+2/0) lies 1.00 eV above the valence-band top and 4.15 eV below the conduction-band bottom. It takes more than one electron at once (negative U), and there the charge +1 lies 0.30 eV higher. (0/−1) lies 4.63 eV above the valence-band top and 0.52 eV below the conduction-band bottom. (−1/−2) isn't settled, and came out 4.72 eV above the valence-band top and 0.43 eV below the conduction-band bottom.", "Counting from the valence-band top, the study from r²SCAN's energies, in HSE06's gap of 5.10 eV on r²SCAN's structure, has (+4/+3) at 0.89 eV; (+3/0) at 0.91 eV; (0/−1) at 4.57 eV.", "At a charge of 0, it has 6 O at 1.89 to 2.13 Å, where Ta had 6 O at 1.89 to 2.09 Å. At a charge of −1, with one unpaired electron and 38% of the atoms' spin on one Nb, it has 6 O at 1.90 to 2.13 Å, where Ta had 6 O at 1.89 to 2.09 Å. At a charge of −2, it has 6 O at 1.91 to 2.13 Å, where Ta had 6 O at 1.89 to 2.09 Å. At a charge of +2, it has 6 O at 1.85 to 2.15 Å, where Ta had 6 O at 1.89 to 2.09 Å, and lies 0.3 Å off the site, and one O atom has moved 1.0 Å off its site. At a charge of +3, with one unpaired electron and 90% of the atoms' spin on two O, it has 6 O at 1.84 to 2.26 Å, where Ta had 6 O at 1.89 to 2.09 Å, and lies 0.4 Å off the site, and one O atom has moved 1.2 Å off its site.", "The defect's own relaxation in HSE06 gained 0.10 eV at +4, 0.06 eV at +3, 0.04 eV at +2, 0.03 eV at +1, 0.00 eV at 0, 0.03 eV at −1 and 0.15 eV at −2.", "The following capture's numbers are only for information, and aren't settled, since one of its two states isn't counted as stable. At a charge of +2 the defect can capture an electron from the conduction-band bottom, which frees 3.85 eV. The atoms then move, by 7.5 amu^½ Å in mass-weighted distance, and give 3.38 eV to phonons, so the emission peaks at 0.47 eV. Of that relaxation, 0.25 eV is the correction for the cell's size, mostly for the ions' polarisation beyond it. The motion and its forces are only those within the cell. By the forces that set off that motion, the phonons' mean energy is 28 meV, and so the Huang–Rhys factor is 121. That makes the band 0.72 eV wide at half its height in the cold, and 1.03 eV at 300 K. The two states' parabolas cross 0.02 eV up, which is the classical barrier to capture without light. Any error in HSE06's gap passes into these energies. This capture is at the level (+2/+1), 1.30 eV above the valence-band top and 3.85 eV below the conduction-band bottom. That isn't among the levels above, since the state at a charge of +1 misses being stable by 0.30 eV where it comes nearest. In that state, with one unpaired electron and 76% of the atoms' spin on one O, it has 6 O at 1.87 to 2.24 Å, where Ta had 6 O at 1.89 to 2.09 Å.", "The charge +3 is stable by only 0.01 eV, which is within this method's error, so it may not be stable at all. In the study in r²SCAN, but for the move of the valence-band top to HSE06's, the last hole at a charge of +4, +3 and +2 is bound hardly more deeply, if at all, than one that traps itself in the perfect crystal, which gains 0.75 eV with its self-interaction avoided. So it may belong or pass to the host, and those charges may not be stable. In the study in r²SCAN, the last electron at a charge of −1 is bound hardly more deeply, if at all, than one that traps itself in the perfect crystal, which gains 0.50 eV with its self-interaction avoided. So it may belong or pass to the host, and that charge may not be stable. In such a compound of Nb and Ta, HSE06's gap may be too wide as well as too narrow, and the levels' depths err with it."]}, "run_times": {"this_property": ["Our DFT code, r²SCAN single point (10 atoms, 98 k-points): 5 s on 4 vCPUs (AMD EPYC).", "Our DFT code, HSE06 single point with band energies (10 atoms, 4×4×4 k-mesh, bands at 6 k-points): 18 s on 16 vCPUs (AMD EPYC).", "Our DFT code, r²SCAN single point with band energies (10 atoms, 6×6×6 k-mesh, bands at 4 k-points): 12 s on 4 vCPUs (Intel Xeon Platinum 8488C).", "Our DFT code, r²SCAN DFPT Γ-point phonons, permittivity and Born charges with their ground state (10 atoms, 98 k-points, further k-points of its own for the field's response): 14 s on 16 vCPUs (AMD EPYC).", "pydefect, finite-size charge corrections, 60 runs: 1 to 3 s each on 4 vCPUs, summing to 2.2 min.", "Its runs, timed or not, include those on the perfect crystal, and the semilocal search for the defect's structures."]}}